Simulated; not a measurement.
{"formula": "RuN2", "space_group": "Pnnm", "property": "optical response and colour of a metal", "method": {"name": "r²SCAN", "program": "dft", "known_error": "In our tests on 21 metals, its reflectance near 633 nm missed the measured one by 4 percentage points in the median, but by 19 to 28 in copper, TiN and AuAl₂, and in an earlier test by 38 in VN."}, "notes": ["The spectrum is that of independent particles, without local fields or spin–orbit coupling. The free electrons' damping isn't calculated, but taken as 0.1 eV. The transitions between bands are smeared by 0.1 eV, and their lifetimes, which would smooth peaks and dips, are left out.", "A reflectance is a flat surface's at normal incidence, and the colour is that of its mirror reflection in daylight. They and ε are means over polarisations. The film is free-standing and has that mean ε, and the sunlight is AM1.5G. The sphere is far smaller than the wavelength, and a value for a range is a mean over photon energy.", "The lowest plasmon is taken as the first energy at which ε₁ rises through zero with an ε₂ under 2, or under 5 if that zero is sharp."], "structure": {"cell": {"a": 4.065, "b": 4.889, "c": 2.71}, "sites": [["Ru", "2a", 0, 0, 0], ["N", "4g", 0.1218, 0.409, 0]], "relaxed_in": "r²SCAN", "starting_structure": "a calculated one from the Open Quantum Materials Database"}, "values": {"unscreened_plasma_energy_of_free_electrons_eV": 4.02, "least_unscreened_plasma_energy_over_polarisations_eV": 3.34, "polarisation_of_plasmon_and_onset": "along a", "lowest_plasmon_eV": null, "interband_onset_eV": null, "reflectance_percent": {"450 nm": 46, "550 nm": 55, "633 nm": 60, "650 nm": 60}, "permittivity_at_633_nm": {"ε1": -2.2, "ε2": 28}, "interband_ε2": {"0.5 eV": 54, "0.75 eV": 36, "1 eV": 26, "1.25 eV": 26, "1.5 eV": 27, "2 eV": 26, "3 eV": 12, "5 eV": 11}, "plasmonic_quality_−ε1/ε2_at_633_nm": 0.08, "colour_CIELAB": {"L*": 79, "a*": 2, "b*": 9, "C*": 9}, "sunlight_absorbed_by_an_opaque_piece_percent": 44, "daylight_through_a_10_nm_film_percent": 23, "width_of_hyperbolic_range_eV": 0.0, "absorption_of_a_small_sphere_in_water_um2_per_um3": {"400 to 700 nm": 15, "700 to 1350 nm": 4.7}, "mean_interband_ε2_from_800_to_2500_nm": 32}, "ground_state": {"method": "r²SCAN", "program": "dft", "energy_above_hull_meV_per_atom": 270, "magnetic_order": "none"}, "notes_on_the_results": {"notes": ["The free electrons' plasma energy is 4.02 eV (4.7 along a, 3.9 along b and 3.3 along c). The plasmon is given for light polarised along a, where the crystal conducts best. That polarisation's ε₁ first rises through zero at 1.51 eV, but with an ε₂ of 29 that is too damped to count as a plasmon. That polarisation has no plasmon up to 24 eV. By axis, the lowest plasmons are: none under 8 eV (a zero at 1.51 eV is too damped) along a, none under 8 eV (a zero at 0.95 eV is too damped) along b and 7.88 eV (a zero at 0.94 eV is too damped) along c.", "Up to 8 eV, the mean ε₂ of the transitions between bands has a local peak of 16 at 4.1 eV. For light polarised along a, the ε₂ of the transitions between bands is already over 1 at 0.3 eV, the lowest energy that is looked at, so no onset is given.", "At 633 nm, by axis, ε is −3.8 + 33i along a, −5.3 + 21i along b and 2.6 + 29i along c. Depending on the polarisation, it reflects 63% along a, 60% along b and 58% along c, a contrast of 5 points.", "The absorption of a small sphere of it in water has no strong, clear peak between 0.5 and 5 eV, but rises to 54 μm² per μm³ by 5 eV. The sphere's plasmon needs ε₁ near −3.5 and a small ε₂.", "From 2.39 eV to 5.03 eV, ε₁ is negative for one polarisation and positive for another, and that is the widest of several such stretches. But to count as hyperbolic it has to be larger in size than ε₂ in both, and no such range is 0.05 eV wide. Within that stretch it comes nearest at 2.92 eV, where ε is −6.0 + 15i along a, 4.8 + 8.0i along b and 2.6 + 15i along c."]}, "run_times": {"this_property": ["r²SCAN single point with independent-particle optics (6 atoms, 1,092 k-points, 30 empty bands): 7.3 min on 4 vCPUs (AMD EPYC)."]}}